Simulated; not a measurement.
{"formula": "Ca3AuSi2", "space_group": "P2_1/c", "property": "Bader charges", "method": {"name": "r²SCAN, with Bader's analysis of the density", "program": "our DFT code", "known_error": "In our tests on over 100 crystals, our DFT code's and VASP's mean charges of an element differed by 0.01 e in the median, and by about 0.3 e at most, in perchlorates, where our DFT code's match a calculation with all the electrons."}, "notes": ["Sites are numbered by element in the order of the structure's list, and are given only where an element's atoms differ by 0.05 e or more.", "A Bader charge is not an oxidation state: in a salt it's usually smaller, and in an alloy it also counts how the atoms share the space.", "Our own script averages the atoms' charges, and gives any maximum of the density on a bond between two like atoms of a non-metal or metalloid to those atoms.", "Electrons between the atoms, as in an electride, count as an atom's unless the density has a maximum there.", "The values leave out spin–orbit coupling."], "values": {"mean_charges_e": {"Ca": 1.36, "Au": -1.71, "Si": -1.18}, "charges_of_unlike_sites_e": {"Si1": -1.23, "Si2": -1.14}, "mean_basin_volumes_Å3": {"Ca": 15.6, "Au": 38.8, "Si": 32.8}}, "structure": {"cell": {"a": 5.853, "b": 10.808, "c": 9.933, "beta": 105.81}, "sites": [["Ca", "4e", 0.1672, 0.2321, 0.345], ["Ca", "4e", 0.2272, 0.6047, 0.9733], ["Ca", "4e", 0.3057, 0.5375, 0.608], ["Au", "4e", 0.3895, 0.7031, 0.2865], ["Si", "4e", 0.1575, 0.5088, 0.2803], ["Si", "4e", 0.3201, 0.131, 0.6299]], "relaxed_in": "r²SCAN", "starting_structure": "a calculated one from the Alexandria database"}, "ground_state": {"method": "r²SCAN", "program": "our DFT code", "energy_above_hull_meV_per_atom": 80, "magnetic_order": "none"}, "run_times": {"this_property": ["Our DFT code, r²SCAN single point with Bader charges (24 atoms, 160 k-points): 51 s on 16 vCPUs (Intel Xeon)."]}}